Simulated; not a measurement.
{"formula": "Ir", "space_group": "Fm-3m", "property": "the elastic constants, and the bulk, shear and Young's moduli", "method": {"name": "small strains, starting from the crystal as relaxed in rVV10", "program": "VASP 6.6.1", "run_in": "rVV10", "as_run": ["VASP strained the relaxed crystal, in rVV10."], "in_general": "The cell is strained slightly along each independent direction, its atoms are relaxed, and the elastic constants are read from the stresses, in the ground state's own method and magnetic order. The moduli are Hill's means for a dense polycrystal at 0 K. They say how a perfect crystal gives at first, and nothing of when it yields or breaks. Our DFT code, VASP or ABINIT gives the forces and stresses, and our own scripts fit the constants to them. Outside our DFT code they also relax the atoms, and they correct VASP's stress for its cutoff."}, "notes": ["VASP strained the relaxed crystal, in rVV10."], "structure": {"cell": {"a": 3.914}, "sites": [["Ir", "4a", 0, 0, 0]], "relaxed_in": "rVV10", "starting_structure": "a measured one from the Crystallography Open Database"}, "values": {"bulk_modulus_in_GPa": 321, "shear_modulus_in_GPa": 204, "Young's_modulus_in_GPa": 505}, "notes_on_the_results": {"notes": ["Elastic constants in GPa (atoms relaxed under strains of about 2%): C₁₁ = 538, C₁₂ = 213, C₄₄ = 237.", "A polycrystal, by Hill's mean: bulk modulus 321 GPa, shear modulus 204 GPa, Young's modulus 505 GPa, Poisson's ratio 0.24."]}, "run_times": {"this_calculation": ["The learned potential PET-OMat, finite-difference Hessian to precondition DFT's relaxation, 2 runs (1 atom): 1 s each on 4 vCPUs (AMD EPYC).", "VASP, rVV10 relaxation in a fixed cell for the elastic constants, 2 runs (1 atom, 29×29×29 k-mesh, 1 step): 82 to 85 s each on 16 vCPUs.", "Together these used 45 vCPU-minutes."]}}